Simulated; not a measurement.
{"formula": "Tl2HgReCl8", "space_group": "P-1", "property": "magnetic ground state among collinear orders", "method": {"name": "r²SCAN+rVV10", "program": "dft", "known_error": "On insulators without a U in our tests, it told rightly whether a magnet has a net moment or is an antiferromagnet in 124 of 135, missed measured ordered moments by 0.4 μB on average, and gave an order to 9 of 22 that really have none. Its competing phases and elements may have used any of our builds. Put on one zero, their energies agreed within 0.13 meV per atom in nine of ten, but about one magnetic run in fifty ended in another state."}, "notes": ["The moments are spins alone, and a site's is that within a sphere whose radius is about 0.4 of its atom's shortest bond. That holds only a third to three quarters of a 4d or 5d ion's spin.", "A label such as Cl1 counts that element's sites, in the structure's order.", "The values with spin–orbit coupling rest on a further run, with no atom moved and the spins started along c. All the others leave it out.", "Without a U, the gap in r²SCAN+rVV10 of a compound with moments on an open d shell can be several times too narrow.", "With spin–orbit coupling a gap in r²SCAN+rVV10 is usually too narrow, so it needn't be nearer the real one than the gap without.", "The magnetic orders were compared without spin–orbit coupling, which is strong on Re, and can change which is lowest."], "caution": "Some of these results are doubtful; see the notes after them.", "structure": {"cell": {"a": 6.607, "b": 6.848, "c": 8.934, "alpha": 74.37, "beta": 71.22, "gamma": 64.26}, "sites": [["Tl", "2i", 0.3782, 0.3944, 0.3137], ["Hg", "1a", 0, 0, 0], ["Re", "1b", 0, 0, 0.5], ["Cl", "2i", 0.148, 0.6285, 0.6147], ["Cl", "2i", 0.1849, 0.6284, 0.9999], ["Cl", "2i", 0.2089, 0.0831, 0.6279], ["Cl", "2i", 0.3105, 0.9326, 0.2697]], "relaxed_in": "r²SCAN+rVV10", "starting_structure": "a calculated one from the Alexandria database"}, "values": {"magnetic_order": "antiferromagnetic", "kind_of_order_is_decided_in_this_method": true, "net_moment_μB_per_formula_unit": 0.0, "site_moments_μB": {"Re": [1.78, -1.78], "Cl1": [0.05, -0.05], "Cl3": [0.05, -0.05], "Cl4": [0.05, -0.05]}, "with_spin_orbit": {"sizes_of_spin_moments_μB": {"Re": 1.74}}, "without_it_on_the_same_k_points": {"sizes_of_spin_moments_μB": {"Re": 1.78}}, "list_of_orders": [{"order": "the ground state's order (spins opposed in all of the Re–Re pairs at 6.61 Å, all at 6.85 Å and all at 8.93 Å)", "energy_meV_per_magnetic_atom": -7.2}, {"order": "spins opposed in all of the Re–Re pairs at 6.61 Å, all at 6.85 Å and none at 8.93 Å", "energy_meV_per_magnetic_atom": -7.1}, {"order": "spins opposed in none of the Re–Re pairs at 6.61 Å, all at 6.85 Å and none at 8.93 Å", "energy_meV_per_magnetic_atom": -5.9}, {"order": "spins opposed in none of the Re–Re pairs at 6.61 Å, all at 6.85 Å and all at 8.93 Å", "energy_meV_per_magnetic_atom": -5.9}, {"order": "parallel spins", "energy_meV_per_magnetic_atom": 0}]}, "ground_state": {"method": "r²SCAN+rVV10", "program": "dft", "energy_above_hull_meV_per_atom": 41}, "notes_on_the_results": {"notes": ["By their coarse meshes of k-points, the list's energies can be several meV off.", "Spins are opposed in all of the Re–Re pairs at 6.61 Å and in all at 6.85 Å. The spins form alternating (111) layers, 5.4 Å apart. With its spins parallel, the net moment is 3.00 μB per formula unit, which counts the spin outside the spheres too.", "This is the lowest state found from 13 collinear starts. The list's distances and energies, per Re, are from rougher runs with fewer k-points, on the structure relaxed from parallel spins. With the two compared states relaxed and with the full k-points, this state lies 7.3 meV per Re below parallel spins. The list leaves out further states, from −4.6 up."]}}